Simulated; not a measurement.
{"formula": "Ta2AlC", "space_group": "P6_3/mmc", "property": "the elastic constants, and the bulk, shear and Young's moduli", "method": {"name": "small strains, starting from the crystal as relaxed in vdW-DF2", "program": "VASP 6.6.1", "run_in": "vdW-DF2", "as_run": ["VASP strained the relaxed crystal, in vdW-DF2."], "in_general": "The cell is strained slightly along each independent direction, its atoms are relaxed, and the elastic constants are read from the stresses, in the ground state's own method and magnetic order. The moduli are Hill's means for a dense polycrystal at 0 K. They say how a perfect crystal gives at first, and nothing of when it yields or breaks. Our DFT code, VASP or ABINIT gives the forces and stresses, and our own scripts fit the constants to them. Outside our DFT code they also relax the atoms, and they correct VASP's stress for its cutoff."}, "notes": ["VASP strained the relaxed crystal, in vdW-DF2."], "structure": {"cell": {"a": 3.147, "c": 14.081}, "sites": [["Ta", "4f", "1/3", "2/3", 0.5912], ["Al", "2c", "1/3", "2/3", 0.25], ["C", "2a", 0, 0, 0]], "relaxed_in": "vdW-DF2", "starting_structure": "a calculated one from the Materials Project"}, "values": {"bulk_modulus_in_GPa": 176, "shear_modulus_in_GPa": 107, "Young's_modulus_in_GPa": 266}, "notes_on_the_results": {"notes": ["Elastic constants in GPa (atoms relaxed under strains of about 2%, x along a and y in the plane of a and b): C₁₁ = 296, C₁₂ = 106, C₁₃ = 121, C₃₃ = 295, C₄₄ = 135.", "A polycrystal, by Hill's mean: bulk modulus 176 GPa, shear modulus 107 GPa, Young's modulus 266 GPa, Poisson's ratio 0.25."]}, "run_times": {"this_calculation": ["The learned potential PET-OMat, finite-difference Hessian to precondition DFT's relaxation, 4 runs (8 atoms): 7 s each on 4 vCPUs (AMD EPYC), summing to 28 s.", "VASP, vdW-DF2 relaxation in a fixed cell for the elastic constants, 4 runs (8 atoms, 2,205 k-points, 3 steps): 6.9 to 20 min each on 16 vCPUs, summing to 46 min.", "Together these used 12 vCPU-hours."]}}